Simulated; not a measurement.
{"material": "bilayer NaSnPO₃F(OH)", "family": "bilayers of layered halides, oxides and other crystals", "design": {"layer": "NaSnPO3F(OH)"}, "joint": "bilayer NaSnPO₃F(OH)", "method": "Two layers in vacuum, at 0 K, with their atoms and lattice relaxed in r²SCAN+rVV10 (PAW, 500 eV, and 700 eV for the lattice). They are also pressed up to 1.2 Å closer and relaxed again, and the lower minimum is kept. Stiffnesses are those between the layers' centres of mass, with each plane of atoms free to move as a whole, and that for shear is the mean of two directions. The parted layers keep the joint's lattice. Where a crystal has two unlike gaps that alternate, only one is calculated. Band gaps are found on a k-mesh, where any spin–orbit shift is r²SCAN's, and any shift to HSE06 is interpolated from a mesh that may be coarser. Energies and forces have no spin–orbit coupling or dipole correction. No other stacking, magnetic order or charge-density wave is sought.", "check_against_measurements": {"summary": "The gap was compared with those of 43 bulk crystals (Crystallography Open Database), 36 of them with halogens outermost. On the 40 that gave a value it was 0.02 Å too wide on average, and 0.11 Å off in a change between two of them, against 1.0 Å for predicting none. Only three had gaps under 2 Å, which came out about 0.16 Å too narrow, and without them the error is 0.09 Å against 0.46. All but one had at most 8 atoms in a layer's cell, as only half of the list does. The comparison leaves out hydroxides, which are unchecked, and five layers with pnictogens outermost that had been compared earlier, one of which was 1.1 Å wider than its bulk crystal. The stiffnesses were compared with 13 crystals' each, nearly all from a bulk crystal's elastic constants or vibrations, which needn't be a bilayer's. A change in the shear stiffness was off by a factor of 2.3, against 2.7 for predicting none, and one in the normal stiffness by a factor of 2.6, which is no better than predicting none. Without that same pnictogen the factors are 1.5 and 1.9. The work of separation is unchecked.", "properties": {"gap between the layers": {"bar": "met", "least_change_taken_as_resolved": "0.35 Å"}}, "failed": {"normal stiffness": "an error in a change of 0.96 in the logarithm, against a bar of 0.25 and 0.88 for predicting no change"}}, "start": "The layers began as they lie in a measured crystal, of space group 62 (the Crystallography Open Database's entry 1531550; Zhurnal Neorganicheskoi Khimii 47, 931, 2002). Their gap began at 0.38 Å. Once relaxed, they were pressed 1.2 Å closer and relaxed again, which led to the same energy, within 0.002 J/m².", "spins": "The calculation has no spin polarisation.", "k_mesh": [11, 11], "values": {"normal_stiffness_GPa_per_nm": 84.2, "breathing_mode_per_cm": 36.3, "breathing_mode_share_of_rigid_motion": 0.95, "shear_stiffness_GPa_per_nm": 30.8, "shear_modes_per_cm": [19.4, 24.0], "gap_between_outermost_nuclei_angstrom": 0.217, "nearest_atoms": "O–H", "nearest_distance_angstrom": 1.78, "work_of_separation_J_per_m2": 0.566, "rigid_pull_angstrom_and_J_per_m2": [[-0.361, 0.1218], [-0.181, 0.0263], [-0.001, 0.0], [0.179, 0.0186], [0.359, 0.0637], [0.539, 0.1217], [0.719, 0.1833], [0.899, 0.2427], [1.079, 0.2967]], "one_layer_as_it_lies_in_the_joint": {"method": "HSE06 plus r²SCAN's spin–orbit shift", "band_gap_eV": 4.89}, "bilayer": {"method": "HSE06 plus r²SCAN's spin–orbit shift", "band_gap_eV": 4.61}}, "structure_before_relaxing": {"lattice_angstrom": [[4.81, 0.0, 0.0], [0.0, 5.21, 0.0], [0.0, 0.0, 34.56]], "symbols": ["Na", "Na", "F", "Sn", "P", "O", "F", "Sn", "P", "O", "O", "O", "O", "O", "O", "O", "H", "H", "Na", "Na", "P", "Sn", "O", "P", "O", "O", "O", "O", "Sn", "F", "F", "O", "O", "O", "H", "H"], "positions_angstrom": [[3.688, 3.908, 12.701], [1.122, 1.302, 12.433], [1.582, 3.908, 11.869], [1.016, 3.908, 9.92], [3.708, 1.302, 10.135], [4.355, 2.542, 10.723], [3.228, 1.302, 13.264], [3.794, 1.302, 15.214], [1.102, 3.908, 14.999], [2.617, 3.908, 14.897], [4.355, 0.063, 10.723], [0.455, 2.668, 14.411], [0.455, 5.147, 14.411], [2.193, 1.302, 10.237], [4.074, 1.302, 8.583], [0.736, 3.908, 16.55], [3.531, 1.302, 8.042], [1.279, 3.908, 17.091], [3.527, 1.302, 22.127], [1.283, 3.908, 21.859], [3.507, 3.908, 19.561], [1.389, 1.302, 19.346], [2.86, 2.668, 20.149], [1.303, 1.302, 24.425], [4.598, 1.302, 24.323], [2.86, 5.147, 20.149], [1.95, 0.063, 23.837], [1.95, 2.542, 23.837], [3.421, 3.908, 24.64], [3.987, 3.908, 22.691], [0.823, 1.302, 21.296], [0.212, 3.908, 19.663], [3.141, 3.908, 18.01], [1.669, 1.302, 25.977], [3.684, 3.908, 17.469], [1.126, 1.302, 26.518]], "layer": [0, 0, 0, 0, 0, 0, 0, 0, 0, 0, 0, 0, 0, 0, 0, 0, 0, 0, 1, 1, 1, 1, 1, 1, 1, 1, 1, 1, 1, 1, 1, 1, 1, 1, 1, 1]}, "structure": {"lattice_angstrom": [[4.7667, 0.0, 0.0], [0.0, 5.1722, 0.0], [0.0, 0.0, 32.4]], "symbols": ["Na", "Na", "F", "Sn", "P", "O", "F", "Sn", "P", "O", "O", "O", "O", "O", "O", "O", "H", "H", "Na", "Na", "P", "Sn", "O", "P", "O", "O", "O", "O", "Sn", "F", "F", "O", "O", "O", "H", "H"], "positions_angstrom": [[3.691, 3.879, 11.707], [1.082, 1.293, 11.42], [1.604, 3.879, 10.899], [1.028, 3.879, 8.947], [3.64, 1.293, 9.179], [4.305, 2.541, 9.77], [3.171, 1.293, 12.228], [3.75, 1.293, 14.18], [1.13, 3.879, 13.946], [2.632, 3.879, 13.841], [4.305, 0.045, 9.77], [0.473, 2.632, 13.347], [0.473, 5.127, 13.347], [2.141, 1.293, 9.309], [4.014, 1.293, 7.606], [0.727, 3.879, 15.511], [3.21, 1.293, 7.077], [1.521, 3.879, 16.092], [3.466, 1.293, 20.981], [1.308, 3.879, 20.694], [3.514, 3.879, 18.455], [1.367, 1.293, 18.221], [2.857, 2.632, 19.054], [1.257, 1.293, 23.222], [4.524, 1.293, 23.092], [2.857, 5.127, 19.054], [1.922, 0.045, 22.631], [1.922, 2.541, 22.631], [3.412, 3.879, 23.454], [3.987, 3.879, 21.502], [0.788, 1.293, 20.173], [0.249, 3.879, 18.56], [3.111, 3.879, 16.89], [1.631, 1.293, 24.795], [3.904, 3.879, 16.309], [0.826, 1.293, 25.324]], "layer": [0, 0, 0, 0, 0, 0, 0, 0, 0, 0, 0, 0, 0, 0, 0, 0, 0, 0, 1, 1, 1, 1, 1, 1, 1, 1, 1, 1, 1, 1, 1, 1, 1, 1, 1, 1]}, "run_times": ["r²SCAN+rVV10 relaxation of the lattice in the DFT code, 2 runs (36 atoms): 1,231 to 2,716 s each on 16 vCPUs (AMD EPYC, Intel Xeon).", "r²SCAN+rVV10 relaxation, 3 runs (18 to 36 atoms): 104 to 364 s each on 16 vCPUs (AMD EPYC, Intel Xeon).", "r²SCAN+rVV10 single points, 40 runs (36 atoms): 148 to 1,843 s each on 16 vCPUs (AMD EPYC, Intel Xeon).", "r²SCAN+rVV10 band edges, 4 runs (18 to 36 atoms): 35 to 145 s each on 16 vCPUs (AMD EPYC, Intel Xeon).", "r²SCAN spin–orbit band edges, 2 runs (18 to 36 atoms): 68 to 292 s each on 60 vCPUs (AMD EPYC).", "HSE06 band edges, 2 runs (18 to 36 atoms): 967 to 2,364 s each on 16 vCPUs (Intel Xeon)."]}